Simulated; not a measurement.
{"formula": "La4Bi2N2S", "space_group": "C2/m", "property": "electric field gradients and quadrupole couplings", "method": {"name": "r²SCAN+rVV10", "program": "dft", "known_error": "In our tests on 74 crystals, 83 quadrupole couplings of various elements lay typically 10% from the measured ones, and within 25% four times in five, though small ones can be far off."}, "notes": ["The gradients are for atoms at rest. Vzz is the tensor's principal value of largest size. A coupling is the size of eQVzz/h, for the isotope's tabulated quadrupole moment Q (Stone, IAEA, INDC(NDS)-0833, 2021, and for Bi arXiv:2503.19488). A site's number counts its element's sites in the structure's order. The gradients are calculated with harder PAW data than usual, which can change the gradients at elements other than Bi by about a tenth.", "Spin–orbit coupling is left out, which can move the gradients at and beside Bi. In our tests it moved some heavy elements' by next to nothing, and Bi's in Bi₂Se₃ by over half."], "caution": "Some of these results are doubtful; see the notes after them.", "values": {"sites": {"La1": {"Vzz_1e21_V_per_m2": 11.1, "asymmetry": 0.3, "isotope": "139La", "quadrupole_coupling_size_MHz": 55.1, "highest_NQR_line_MHz": 11.7}, "La2": {"Vzz_1e21_V_per_m2": -12.8, "asymmetry": 0.84, "isotope": "139La", "quadrupole_coupling_size_MHz": 63.7, "highest_NQR_line_MHz": 12.6}, "Bi": {"Vzz_1e21_V_per_m2": 95.8, "asymmetry": 0.27, "Vzz_axis": "towards a neighbouring Bi", "isotope": "209Bi", "quadrupole_coupling_size_MHz": 978, "highest_NQR_line_MHz": 162}, "N": {"Vzz_1e21_V_per_m2": -1.39, "asymmetry": 0.44, "isotope": "14N", "quadrupole_coupling_size_MHz": 0.688, "highest_NQR_line_MHz": 0.592}, "S": {"Vzz_1e21_V_per_m2": -1.13, "asymmetry": 0.5, "isotope": "33S", "quadrupole_coupling_size_MHz": 1.9, "highest_NQR_line_MHz": 0.987}}}, "structure": {"cell": {"a": 15.075, "b": 4.334, "c": 8.148, "beta": 110.57}, "sites": [["La", "4i", 0.2129, 0, 0.1447], ["La", "4i", 0.4736, 0, 0.2172], ["Bi", "4i", 0.1114, 0, 0.5362], ["N", "4i", 0.3272, 0, 0.0102], ["S", "2a", 0, 0, 0]], "relaxed_in": "r²SCAN+rVV10", "starting_structure": "a calculated one from the Alexandria database"}, "ground_state": {"method": "r²SCAN+rVV10", "program": "dft", "energy_above_hull_meV_per_atom": 25, "magnetic_order": "none"}, "notes_on_the_results": {"notes": ["By Löwdin's projections, Bi's p orbital along the axis of Vzz holds 0.96 electrons, and the two across it 1.36 each on average. These counts move charge from anions to cations, so they compare only between sites with like neighbours, and to about 0.03 electron. In our tests such counts followed large changes of a gradient, but not always those of about 10%.", "At La1, La2, N and S, a coarser mesh of k-points may change the gradient by up to a quarter, or by 0.04 × 10²¹ V/m² where it is small.", "Where the asymmetry is near 1, Vzz's sign and axis say little."]}, "run_times": {"this_property": ["r²SCAN+rVV10 single point with electric field gradients, 2 runs (9 atoms, 800 eV cutoff): 52 s (864 k-points) and 89 s (1,600 k-points) on 16 vCPUs (AMD EPYC).", "r²SCAN+rVV10 single point (9 atoms, 432 k-points): 20 s on 16 vCPUs (AMD EPYC).", "Together these used 43 vCPU-minutes."]}}